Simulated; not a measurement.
{"formula": "Ba2SrMoO6", "space_group": "C2/m", "property": "Seebeck coefficient against doping and temperature", "of": {"carriers": "holes"}, "method": {"name": "Boltzmann equation at a constant relaxation time, on HSE06's bands with spin–orbit coupling, as our own script fitted them to its levels and r²SCAN's", "program": "The DFT code and BoltzTraP2 26.3.1", "known_error": "In our only tests with gaps over 1 eV in r²SCAN, on three oxides and TiCoSb, whose gaps reach 2.2 eV, it fell short of all 14 measured coefficients, typically by a third."}, "notes": ["BoltzTraP2 interpolated the bands from 265 k-points that symmetry leaves distinct, and misses further points near the edges by about 1 meV.", "Each mass is that of one parabolic band with as many holes and the same conductivity or Seebeck coefficient.", "The values without an axis are for grains of all orientations side by side. In so low a symmetry the axes are the conductivity's principal ones, which are found anew at each doping and temperature.", "While one sign of carrier conducts, the coefficient depends on how the relaxation time changes with energy, and not on its length. The second set of values has scattering in proportion to the density of states, which in doped crystals missed measurements by more, nearly always falling short, and sometimes had the wrong sign.", "Doping only moves the Fermi level in the static crystal's bands, which is crude at 10²¹ per cm³. Phonon drag and polarons are left out, and whether the crystal can be so doped or so heated isn't calculated.", "The remaining notes are on the crystal's structure and ground state.", "The gap in r²SCAN is typically 20 to 30% too narrow, by our tests."], "caution": "Some of these results are doubtful; see the notes after them.", "structure": {"cell": {"a": 10.422, "b": 6.023, "c": 6.133, "beta": 124.99}, "sites": [["Ba", "4i", 0.2476, 0, 0.7404], ["Sr", "2a", 0, 0, 0], ["Mo", "2d", 0, 0.5, 0.5], ["O", "4i", 0.2818, 0, 0.209], ["O", "8j", 0.0407, 0.2747, 0.3238]], "relaxed_in": "r²SCAN", "starting_structure": "a calculated one from the Alexandria database"}, "values": {"net_doping_per_cm3": [1e+18, 1e+19, 1e+20, 1e+21], "seebeck_coefficient_microvolt_per_K": {"300 K": [670, 472, 283, 136], "600 K": [785, 587, 390, 203], "900 K": [844, 646, 448, 255]}, "seebeck_coefficient_with_scattering_by_density_of_states_microvolt_per_K": {"300 K": [576, 378, 186, 36], "600 K": [692, 493, 297, 116], "900 K": [763, 565, 368, 180]}, "seebeck_coefficient_by_axis_microvolt_per_K": {"best conducting": {"300 K": [654, 456, 266, 124], "600 K": [767, 569, 372, 186], "900 K": [820, 622, 424, 230]}, "second": {"300 K": [697, 499, 308, 146], "600 K": [795, 597, 399, 207], "900 K": [850, 652, 454, 261]}, "third": {"300 K": [682, 485, 296, 154], "600 K": [814, 616, 419, 232], "900 K": [879, 680, 483, 290]}}, "conductivity_over_relaxation_time_1e18_per_ohm_m_s": {"300 K": [0.0091, 0.091, 0.88, 7.1], "600 K": [0.0058, 0.058, 0.57, 5.1], "900 K": [0.0042, 0.042, 0.42, 3.9]}, "conductivity_over_relaxation_time_by_axis_1e18_per_ohm_m_s": {"best conducting": {"300 K": [0.016, 0.15, 1.5, 11], "600 K": [0.0086, 0.086, 0.84, 7.2], "900 K": [0.0057, 0.057, 0.56, 5.1]}, "second": {"300 K": [0.007, 0.07, 0.7, 6.3], "600 K": [0.0052, 0.052, 0.51, 4.6], "900 K": [0.0039, 0.039, 0.39, 3.6]}, "third": {"300 K": [0.0049, 0.049, 0.48, 4.2], "600 K": [0.0037, 0.037, 0.37, 3.4], "900 K": [0.0031, 0.031, 0.31, 3.0]}}, "fermi_level_below_the_valence_band_top_eV": {"300 K": [-0.13, -0.07, -0.01, 0.07], "600 K": [-0.35, -0.23, -0.11, 0.02], "900 K": [-0.58, -0.41, -0.23, -0.04]}, "conductivity_mass_in_electron_masses": {"300 K": [3.1, 3.1, 3.2, 4.0], "600 K": [4.9, 4.9, 4.9, 5.5], "900 K": [6.7, 6.7, 6.7, 7.2]}, "seebeck_mass_in_electron_masses": {"300 K": [3.9, 3.9, 4.1, 5.3], "600 K": [4.8, 4.8, 4.8, 4.9], "900 K": [5.0, 5.0, 5.0, 5.1]}, "highest_power_factor_over_relaxation_time_1e10_W_per_m_K2_s": {"300 K": 13, "600 K": 21, "900 K": 25}, "doping_at_that_power_factor_per_cm3": {"300 K": 1e+21, "600 K": 1e+21, "900 K": 1e+21}, "seebeck_coefficient_at_that_power_factor_microvolt_per_K": {"300 K": 136, "600 K": 203, "900 K": 255}, "gap_of_these_bands_eV": 3.53}, "ground_state": {"method": "r²SCAN", "program": "dft", "energy_above_hull_meV_per_atom": 0, "magnetic_order": "none"}, "notes_on_the_results": {"notes": ["The bands are r²SCAN's, corrected by a fit to HSE06's own levels at 57 k-points. Near the edges the fit misses a point that is left out of it by about 2 meV, on average.", "The bands have a gap of 3.53 eV, against a gap of 2.56 eV in r²SCAN with spin–orbit coupling.", "Within 0.3 eV of their top, the valence bands have maxima at the zone-boundary point k = (0, 0, 0.5) (one valley), at the zone-boundary point k = (1, 0, 0) (one valley, 0.13 eV lower), at the zone-boundary point k = (1, 0, −0.5) (one valley, 0.14 eV lower), at a point near k = (0.38, 0, −0.37) (2 valleys, 0.21 eV lower) and further off at other points. Here k is in the reciprocal axes of the conventional cell. Valleys with a barrier of under 15 meV between them count as one.", "The highest power factor is sought among the dopings of 10¹⁷ to 10²¹ per cm³ that give the coefficient the carriers' own sign, and leave the Fermi level within 0.5 eV of the gap. At 300, 600 and 900 K it is still rising at one of those limits."]}, "run_times": {"this_property": ["r²SCAN+SOC single point with band energies, 6 runs (10 atoms, 4×4×4 k-mesh): from 9 s (bands at 21 k-points) to 21 s (bands at 104 k-points) on 16 vCPUs (AMD EPYC), summing to 83 s.", "Gaussian-process model of a hybrid's correction to the bands, 3 runs: 2 s each on 4 vCPUs (AMD EPYC), summing to 6 s.", "HSE06+SOC single point with band energies, 2 runs (10 atoms, 3×3×3 k-mesh, light settings): 58 s (bands at 20 k-points) and 72 s (bands at 27 k-points) on 16 vCPUs (AMD EPYC).", "BoltzTraP2, band interpolation and Boltzmann transport (10 atoms, 12 bands, 265 irreducible k-points): 12 s on 4 vCPUs (AMD EPYC).", "BoltzTraP2, band interpolation and search for valleys (10 atoms, 12 bands, 265 irreducible k-points): 5 s on 4 vCPUs (AMD EPYC).", "Together these used 58 vCPU-minutes."]}}